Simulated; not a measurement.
{"formula": "InTi4S8", "space_group": "F-43m", "property": "magnetic ground state among collinear orders", "method": {"name": "r²SCAN", "program": "dft", "known_error": "On metals with no moment on V to Ni or in an f shell in our tests, it told rightly whether a magnet has a net moment or is an antiferromagnet in 4 of 7, gave moments to 7 of 18 that have no magnetic order, and made weak magnets' moments several times too large. Its competing phases and elements may have used any of our builds. Put on one zero, their energies agreed within 0.13 meV per atom in nine of ten, but about one magnetic run in fifty ended in another state."}, "notes": ["The moments are spins alone, and a site's is that within a sphere whose radius is about 0.4 of its atom's shortest bond.", "r²SCAN can give a metal moments that are too large, or that the real one lacks, and can choose the wrong order."], "caution": "Some of these results are doubtful; see the notes after them.", "structure": {"cell": {"a": 10.185}, "sites": [["In", "4a", 0, 0, 0], ["Ti", "16e", 0.3887, 0.3887, 0.3887], ["S", "16e", 0.1387, 0.1387, 0.1387], ["S", "16e", 0.6223, 0.6223, 0.6223]], "relaxed_in": "r²SCAN", "starting_structure": "a calculated one, made by putting other elements into a structure from the Materials Project or the Crystallography Open Database and relaxing it with the learned potential PET-OMat"}, "values": {"magnetic_order": "antiferromagnetic", "kind_of_order_is_decided_in_this_method": true, "net_moment_μB_per_formula_unit": 0.0, "site_moments_μB": {"Ti": [0.52, -0.52]}, "list_of_orders": [{"order": "the ground state's order (spins opposed in none of the Ti–Ti pairs at 3.21 Å, 2/3 at 3.99 Å and 2/3 at 6.25 Å)", "energy_meV_per_magnetic_atom": -10.4}, {"order": "parallel spins", "energy_meV_per_magnetic_atom": 0}, {"order": "spins opposed in 2/3 of the Ti–Ti pairs at 3.21 Å, 2/3 at 3.99 Å and 1/3 at 6.25 Å (0.4 μB on Ti)", "energy_meV_per_magnetic_atom": 42}, {"order": "spins opposed in 2/3 of the Ti–Ti pairs at 3.21 Å, 2/3 at 3.99 Å and 2/3 at 6.25 Å (0.4 μB on Ti)", "energy_meV_per_magnetic_atom": 42}]}, "ground_state": {"method": "r²SCAN", "program": "dft", "energy_above_hull_meV_per_atom": 2}, "notes_on_the_results": {"notes": ["By their coarse meshes of k-points, the list's energies can be several meV off.", "Spins are parallel out to 3.21 Å, and opposed in 2/3 of the Ti–Ti pairs at 3.99 Å. The spins form (100) layers 2.3 to 2.8 Å apart, two up and two down.", "This is the lowest state found from seven collinear starts. The list's distances and energies, per Ti, are from rougher runs with fewer k-points, on the structure relaxed from parallel spins. With the full k-points, and relaxed only where that promised a gain, this state lies 9.8 meV per Ti below parallel spins. Relaxing this order promised next to no gain, so its structure is the one to which the parallel start relaxed. The list leaves out further states, from +45 up.", "The ground state's bands, in r²SCAN, touch or overlap only slightly, and that functional can close a real gap."]}}